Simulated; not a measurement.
{"material": "amorphous SiO₂/largely crystalline HfO₂ with an oxide layer of 50% C and 50% Gd", "family": "dipole layers between amorphous silica and largely crystalline hafnia", "design": {"dopant": "Gd", "codopant": "C", "share": 50}, "added_cations_1e14_per_cm2": {"C": 3.63, "Gd": 3.63}, "method": "Learned potentials made this structure. NEP89 quenched the two films, and PET-MAD relaxed them, and then, with every mass set to 25 u, melted the middle of the stack at 5000 K, held it at 3200 K for 4.5 ps, cooled it to 1400 K in 9 ps and then to 100 K, and relaxed it. r²SCAN in VASP at 420 eV (PAW, Γ point, dipole correction) then relaxed it for up to 12 steps, towards 0.12 eV/Å. Atoms tagged 0 stayed where the potentials put them, and those tagged 2 moved as one body. A threshold shift is the vacuum step of a blank, which is the same stack with a layer of HfO₂, less this stack's. The learned potential is poor for open 4f shells, so it melted Y in place of Gd, and only the DFT relaxation tells the two apart. There Gd is trivalent, with its 4f electrons held in the core, so their levels are left out of the gap. In trials with C alone, no chain of bonds joined the silica to the hafnia in 12 of 16 cells. The shift of such a cell is that of two separate faces with the oxide between them, and not of a bonded gate stack. About half of the carbon was free CO₂. Our DFT code has no PAW file of Eu, Gd or Yb with 4f in the core, so VASP calculated these cells. The undoped ones are our DFT code's.", "check_against_measurements": "This method missed its check: for six elements, differences between mean shifts were 0.32 V off, where 0.25 was allowed and predicting no change gives 0.44. That supports a large change's direction, and not its size. The other quantities are unchecked. No measured shift was compared for C. Measured with Gd alone, in other stacks: about −0.35 V from a cap of unknown dose, though +0.11 V without the gate's silicon overlayer (Caraveo-Frescas et al., Applied Physics Letters, 2012).", "limits": "There is no silicon channel, gate metal or fixed charge, and the layer was put at the interface by hand. The potentials have no explicit long-range electrostatics. PET-MAD's energies favour large dipoles more than r²SCAN's do, so it probably exaggerates differences between layers. The slab's free faces can set its gap. The melt's height is fixed by an assumed volume for each oxide, which the added thickness mostly repeats.", "note": "This is one small glass. Its step scatters from glass to glass by 0.6 to 1.2 V, depending on the layer, so only the mean of many is a prediction. A state's shares are of its weight inside VASP's PAW spheres, and another division would give other shares.", "zero_of_the_shifts": "The blank only adds HfO₂ to HfO₂, which should shift nothing, yet its vacuum step lies 0.26 ± 0.05 V from that of the stack with no layer, for an unknown cause. So the zero of these shifts is unsure by about that much, and those from the blank were mostly more negative than the measured ones.", "threshold_shift_of_all_cells_V": {"mean": -0.53, "standard_error": 0.09, "cells": 125, "mean_from_the_stack_with_no_layer": -0.276}, "r2SCAN": {"vacuum_step_hafnia_less_silica_eV": -1.503, "slab_gap_eV": 4.181, "highest_filled_state_shares": {"Si": 0.0, "O": 0.92, "Hf": 0.03, "Gd": 0.05, "C": 0.0}, "lowest_empty_state_shares": {"Si": 0.0, "O": 0.15, "Hf": 0.85, "Gd": 0.0, "C": 0.0}, "threshold_shift_V": -0.19, "largest_force_left_eV_per_angstrom": 0.447, "dopants": {"C": {"effective_coordination_number": 2.49, "oxygen_bond_angstrom": 1.226, "share_of_its_oxygens_on_Si": 0.0, "share_of_its_oxygens_on_Hf": 0.1}, "Gd": {"effective_coordination_number": 5.32, "oxygen_bond_angstrom": 2.302, "share_of_its_oxygens_on_Si": 0.26, "share_of_its_oxygens_on_Hf": 0.47}}, "Si_O_Si_bridges": 44, "oxygens_on_one_Si": 8, "O_O_bonds": 0}, "structure_from_the_learned_potentials": {"cell_angstrom": [10.5, 10.5, 30.0], "elements": "Si O O O O O Si O O O O O Si Si O Si O O O Si O O O Si O Si Si Si O O Si Si O Si Si Si O O O Si Si O Si O O Si O O O O O Si O Si O O O O Si O Si O Si O O O O O O O O O O O O O O O Hf Hf O O O O O Hf Hf Hf Hf O O O O O O O Hf O Hf Hf O Hf O Hf Hf O O O O O Hf O O O O O O Hf O O O Hf O O Hf Hf O Hf O O Hf O Hf Hf O Hf O O O O O O Hf Hf O Gd O O O O Gd Gd C O C O C Gd O O O O O O O C", "tags": "1101111100111111100001001000011101100010000010000010101010100010111001111112221212212121112122112122222122211121121221121211111222122122111222111111111111111111111111", "positions_angstrom": [[9.683, 1.792, 11.941], [1.078, 4.95, 12.744], [5.498, 1.942, 7.905], [7.214, 6.684, 14.32], [8.077, 1.41, 12.083], [3.844, 7.484, 10.312], [2.566, 6.728, 9.553], [1.307, 1.373, 15.059], [8.62, 5.064, 6.806], [3.021, 6.167, 8.112], [2.783, 1.448, 12.566], [7.183, 3.846, 11.451], [5.464, 7.614, 10.728], [6.91, 2.557, 12.438], [3.391, 6.178, 12.86], [7.566, 2.998, 15.588], [6.354, 6.28, 11.024], [2.45, 4.68, 5.902], [6.457, 4.384, 8.134], [3.416, 8.642, 6.366], [3.221, 0.674, 7.545], [8.212, 5.62, 9.403], [1.993, 8.897, 7.162], [6.089, 3.212, 7.083], [8.998, 2.225, 15.771], [8.752, 9.887, 7.428], [2.376, 6.126, 6.597], [6.188, 8.374, 7.917], [5.011, 3.895, 6.08], [3.796, 1.715, 10.057], [2.53, 5.118, 12.048], [3.853, 2.241, 11.627], [9.232, 0.253, 6.128], [7.682, 5.316, 10.919], [9.982, 4.824, 12.847], [0.744, 7.982, 7.689], [3.233, 3.182, 7.898], [9.786, 8.64, 7.6], [1.22, 7.612, 9.219], [7.53, 5.58, 7.921], [8.826, 3.444, 6.707], [0.48, 1.343, 7.745], [0.002, 1.269, 6.186], [3.533, 9.895, 5.336], [2.131, 5.562, 10.532], [3.462, 3.5, 6.299], [7.404, 2.807, 6.235], [4.726, 8.61, 7.3], [8.807, 0.345, 8.747], [3.287, 2.171, 5.392], [7.642, 4.586, 15.885], [3.953, 1.818, 8.447], [0.213, 0.805, 12.75], [2.821, 0.724, 5.939], [3.416, 3.774, 11.811], [9.991, 2.781, 5.779], [5.402, 2.022, 12.111], [9.069, 2.975, 8.249], [8.318, 5.903, 15.209], [6.768, 6.92, 7.499], [9.789, 1.638, 8.806], [0.836, 6.633, 6.759], [1.653, 0.796, 13.564], [7.237, 9.408, 7.254], [5.477, 8.438, 12.105], [10.159, 1.828, 10.374], [9.74, 3.246, 12.607], [3.229, 7.18, 5.685], [1.272, 0.677, 5.425], [9.005, 5.659, 11.817], [7.004, 2.82, 14.044], [6.146, 8.47, 9.525], [1.31, 10.361, 19.958], [8.781, 5.556, 21.048], [8.682, 1.9, 21.025], [10.025, 5.453, 24.615], [1.968, 5.459, 24.654], [7.536, 3.711, 22.846], [2.318, 1.747, 19.459], [0.82, 0.203, 24.235], [6.748, 0.094, 18.879], [10.062, 3.703, 22.657], [1.969, 8.952, 24.654], [1.969, 8.948, 17.339], [4.77, 5.465, 24.596], [9.955, 0.38, 20.504], [3.4, 8.958, 23.12], [9.651, 3.762, 20.458], [2.28, 5.642, 19.183], [3.772, 0.156, 18.914], [4.771, 1.964, 24.598], [0.61, 2.276, 20.283], [10.062, 7.205, 22.658], [4.811, 7.21, 22.637], [9.55, 5.291, 14.315], [5.917, 2.223, 19.964], [8.653, 5.461, 23.142], [3.48, 5.487, 21.03], [8.652, 1.961, 23.142], [0.82, 7.206, 24.236], [7.538, 7.213, 22.846], [6.061, 0.213, 24.229], [4.77, 8.962, 24.594], [2.573, 8.887, 19.304], [0.822, 3.704, 24.236], [2.282, 0.205, 22.836], [4.81, 3.708, 22.641], [7.084, 9.418, 15.804], [9.819, 9.225, 10.813], [1.434, 7.465, 20.126], [6.062, 3.712, 24.229], [9.915, 9.674, 16.482], [9.664, 7.809, 18.602], [7.21, 5.462, 24.659], [3.6, 1.903, 21.031], [2.284, 3.708, 22.839], [10.025, 8.961, 24.614], [0.31, 7.642, 16.804], [3.152, 3.7, 19.11], [1.972, 1.954, 24.654], [3.757, 8.996, 20.987], [6.062, 7.212, 24.226], [5.91, 5.302, 20.15], [8.955, 6.913, 16.296], [5.059, 7.055, 20.539], [10.34, 1.072, 16.617], [0.523, 5.153, 19.962], [3.401, 1.957, 23.122], [7.212, 1.964, 24.664], [7.534, 0.214, 22.848], [4.715, 3.768, 20.527], [7.21, 8.964, 24.66], [3.4, 5.46, 23.122], [5.268, 10.492, 20.321], [2.282, 7.208, 22.835], [8.652, 8.963, 23.14], [9.168, 9.02, 20.929], [9.223, 0.725, 18.489], [8.648, 3.509, 18.822], [4.809, 0.211, 22.641], [10.03, 1.954, 24.61], [10.06, 0.201, 22.655], [9.989, 7.114, 20.465], [7.377, 2.022, 18.599], [2.444, 9.958, 14.093], [8.135, 9.211, 17.869], [1.066, 8.028, 12.654], [9.58, 8.402, 13.603], [5.07, 10.167, 16.427], [1.617, 1.421, 17.57], [3.342, 8.271, 12.967], [2.9, 0.061, 16.301], [5.869, 9.818, 15.52], [4.077, 7.474, 15.216], [0.306, 8.043, 13.673], [6.659, 2.338, 16.771], [4.143, 6.342, 15.518], [7.36, 8.572, 13.543], [4.219, 5.253, 15.862], [1.465, 6.18, 17.466], [1.558, 9.834, 10.744], [6.175, 8.653, 20.276], [3.778, 7.165, 18.962], [5.55, 9.792, 14.283], [0.832, 7.691, 14.812], [0.446, 9.49, 10.81]]}, "structure_after_r2SCAN": {"cell_angstrom": [10.5, 10.5, 30.0], "elements": "Si O O O O O Si O O O O O Si Si O Si O O O Si O O O Si O Si Si Si O O Si Si O Si Si Si O O O Si Si O Si O O Si O O O O O Si O Si O O O O Si O Si O Si O O O O O O O O O O O O O O O Hf Hf O O O O O Hf Hf Hf Hf O O O O O O O Hf O Hf Hf O Hf O Hf Hf O O O O O Hf O O O O O O Hf O O O Hf O O Hf Hf O Hf O O Hf O Hf Hf O Hf O O O O O O Hf Hf O Gd O O O O Gd Gd C O C O C Gd O O O O O O O C", "tags": "1101111100111111100001001000011101100010000010000010101010100010111001111112221212212121112122112122222122211121121221121211111222122122111222111111111111111111111111", "positions_angstrom": [[9.63, 1.828, 11.896], [1.11, 4.848, 12.729], [5.498, 1.942, 7.905], [7.249, 6.794, 13.941], [8.02, 1.442, 12.013], [3.886, 7.437, 10.251], [2.58, 6.732, 9.551], [1.133, 1.698, 14.911], [8.62, 5.064, 6.806], [3.021, 6.167, 8.112], [2.657, 1.719, 12.495], [7.158, 3.889, 11.358], [5.458, 7.655, 10.718], [6.86, 2.608, 12.325], [3.29, 6.319, 12.876], [7.455, 3.244, 15.411], [6.384, 6.352, 11.028], [2.45, 4.68, 5.902], [6.457, 4.384, 8.134], [3.416, 8.642, 6.366], [3.221, 0.674, 7.545], [8.217, 5.656, 9.384], [1.993, 8.897, 7.162], [6.089, 3.212, 7.083], [8.946, 2.625, 15.558], [8.752, 9.887, 7.428], [2.376, 6.126, 6.597], [6.188, 8.374, 7.917], [5.011, 3.895, 6.08], [3.75, 1.767, 10.044], [2.543, 5.186, 12.046], [3.829, 2.367, 11.577], [9.232, 0.253, 6.128], [7.694, 5.374, 10.902], [10.004, 4.825, 12.813], [0.744, 7.982, 7.689], [3.233, 3.182, 7.898], [9.786, 8.64, 7.6], [1.255, 7.643, 9.213], [7.53, 5.58, 7.921], [8.826, 3.444, 6.707], [0.48, 1.343, 7.745], [0.002, 1.269, 6.186], [3.533, 9.895, 5.336], [2.086, 5.598, 10.54], [3.462, 3.5, 6.299], [7.404, 2.807, 6.235], [4.726, 8.61, 7.3], [8.807, 0.345, 8.747], [3.287, 2.171, 5.392], [7.45, 4.84, 15.638], [3.953, 1.818, 8.447], [0.167, 0.825, 12.661], [2.821, 0.724, 5.939], [3.576, 3.943, 11.767], [9.991, 2.781, 5.779], [5.366, 2.023, 12.031], [9.069, 2.975, 8.249], [8.263, 6.077, 14.968], [6.768, 6.92, 7.499], [9.789, 1.638, 8.806], [0.836, 6.633, 6.759], [1.57, 1.011, 13.492], [7.237, 9.408, 7.254], [5.418, 8.555, 12.052], [10.15, 1.903, 10.355], [9.668, 3.254, 12.62], [3.229, 7.18, 5.685], [1.272, 0.677, 5.425], [9.06, 5.638, 11.748], [6.881, 2.911, 13.919], [6.154, 8.505, 9.517], [1.032, 11.323, 19.798], [8.411, 6.456, 20.828], [8.37, 2.866, 20.769], [9.698, 6.397, 24.363], [1.641, 6.403, 24.402], [7.209, 4.655, 22.594], [1.983, 2.696, 19.199], [0.493, 1.148, 23.983], [6.65, 1.135, 19.322], [9.735, 4.647, 22.405], [1.642, 9.897, 24.402], [1.493, 9.936, 17.188], [4.442, 6.409, 24.344], [9.661, 1.316, 20.276], [3.073, 9.902, 22.868], [9.35, 4.704, 20.234], [1.915, 6.576, 19.004], [3.485, 1.065, 18.634], [4.444, 2.908, 24.346], [0.29, 3.217, 20.029], [9.735, 8.149, 22.406], [4.484, 8.154, 22.385], [9.557, 5.38, 14.249], [5.514, 3.323, 19.489], [8.326, 6.405, 22.89], [3.14, 6.445, 20.804], [8.325, 2.905, 22.89], [0.493, 8.15, 23.984], [7.211, 8.157, 22.594], [5.734, 1.157, 23.977], [4.443, 9.906, 24.342], [2.2, 9.812, 19.086], [0.494, 4.649, 23.984], [1.955, 1.149, 22.584], [4.483, 4.652, 22.389], [6.848, 9.507, 15.828], [10.391, 9.537, 10.527], [1.024, 8.446, 19.861], [5.735, 4.656, 23.977], [9.421, 10.201, 16.356], [9.08, 8.446, 18.404], [6.883, 6.407, 24.407], [3.342, 2.77, 20.761], [1.957, 4.652, 22.587], [9.698, 9.905, 24.362], [-0.226, 8.316, 16.629], [2.78, 4.644, 18.925], [1.644, 2.898, 24.402], [3.467, 9.937, 20.749], [5.735, 8.157, 23.974], [5.539, 6.269, 19.901], [8.816, 7.16, 16.02], [4.684, 7.99, 20.268], [10.18, 1.484, 16.493], [0.204, 6.118, 19.871], [3.074, 2.902, 22.87], [6.885, 2.908, 24.412], [7.207, 1.158, 22.596], [4.368, 4.732, 20.274], [6.882, 9.908, 24.408], [3.073, 6.404, 22.87], [4.848, 11.487, 20.139], [1.954, 8.152, 22.583], [8.325, 9.908, 22.888], [8.824, 9.946, 20.648], [8.994, 1.493, 18.317], [8.392, 4.449, 18.581], [4.482, 1.155, 22.389], [9.702, 2.899, 24.358], [9.733, 1.145, 22.403], [9.619, 8.0, 20.247], [7.196, 2.908, 18.531], [2.432, 10.277, 14.096], [7.524, 9.994, 18.077], [1.029, 8.183, 12.616], [9.436, 8.682, 13.264], [4.88, 10.288, 16.524], [1.383, 2.259, 17.362], [3.322, 8.456, 13.092], [2.838, 0.803, 16.219], [5.588, 9.759, 15.61], [3.57, 7.403, 15.364], [0.15, 8.383, 13.519], [6.607, 2.605, 16.651], [3.497, 6.245, 15.563], [7.224, 8.785, 13.506], [3.465, 5.118, 15.824], [1.116, 7.022, 17.312], [2.185, 9.815, 10.89], [5.76, 9.484, 19.61], [3.355, 8.094, 18.745], [5.15, 9.472, 14.432], [0.551, 8.291, 14.745], [1.028, 9.633, 10.737]]}, "run_times": ["melt and quench of 2 cells with the learned potential PET-MAD, 64 runs (166 atoms): 3,452 to 7,091 s each on 4 vCPUs (AMD EPYC).", "r²SCAN relaxation in VASP, 126 runs (166 atoms): 1,033 to 8,499 s each on 16 vCPUs (AMD EPYC, Intel Xeon).", "HSE06 single point in VASP, 4 runs (166 atoms): 1,476 to 3,916 s each on 16 vCPUs (AMD EPYC)."]}